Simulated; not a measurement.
{"formula": "RbBaTaS4", "space_group": "P2_1/m", "property": "orbital make-up of the electronic states", "method": {"name": "r²SCAN+rVV10, with Löwdin's projections of the states", "program": "our DFT code", "known_error": "In our tests on 61 crystals, our DFT code and VASP agreed within 0.05 eV on a centre and 1 point on a share nine times in ten, but another choice of orbitals often changes a share by 10 to 60% of itself, and typically moves a centre by 0.1 eV, or by 0.3 for an early metal's d and 0.7 for a metal's p."}, "notes": ["Our DFT code projects the states on free atoms' orbitals, made orthogonal by Löwdin's method, and our own script averages over energy, so counts and shares are approximate.", "A shell's centre is the mean energy of the middle 80% of its filled states, over all its element's atoms, and its marks are the means around their 10% and 90% points. Its count includes its share of the bonds, so a formally empty shell has one too.", "Energies are from the valence-band top, and states are counted down to −17 eV. A shell may have gaps between its marks, so its centre is a mean and needn't be a level. Weight in a distant band can pull a mark far out, and the centre too.", "The shares of the highest filled and the lowest empty state are means over any states that are degenerate with them. Those within 0.3 eV can differ, since a flatter band nearby can outweigh that state.", "The rest of the states lies in shells that aren't named, such as most elements' outer s, or in no orbital, as between the atoms. Most metals' empty p shells aren't projected on, so their neighbours' counts and shares take in part of that weight.", "The empty d shell of Ba is projected on for the shares, and not for the counts.", "The d shell of Ba is wide enough to take in part of the neighbours' states, so its weight in the filled states can be too high.", "These states are calculated without spin–orbit coupling, which would split Ba 5p, Rb 4p and Ta 5d.", "The remaining notes are on the crystal's structure and ground state.", "The gap in r²SCAN+rVV10 is typically 20 to 30% too narrow, by our tests."], "caution": "The crystal's structure or ground state is in some doubt; see the notes after the results.", "structure": {"cell": {"a": 7.17, "b": 6.938, "c": 9.102, "beta": 108.06}, "sites": [["Rb", "2e", 0.2034, 0.25, 0.4271], ["Ba", "2e", 0.27, 0.25, 0.9511], ["Ta", "2e", 0.7013, 0.25, 0.7977], ["S", "2e", 0.8771, 0.25, 0.0535], ["S", "2e", 0.9035, 0.25, 0.6491], ["S", "4f", 0.5028, 0.0072, 0.249]], "relaxed_in": "r²SCAN+rVV10", "starting_structure": "a calculated one from the Alexandria database"}, "values": {"filled_shells": {"Rb 4p": {"electrons_per_atom": 6.0, "centre_eV": -9.69, "lower_mark_eV": -9.8, "upper_mark_eV": -9.6}, "Ba 5p": {"electrons_per_atom": 6.0, "centre_eV": -11.75, "lower_mark_eV": -12.4, "upper_mark_eV": -10.8}, "Ta 5d": {"electrons_per_atom": 3.7, "centre_eV": null, "lower_mark_eV": null, "upper_mark_eV": -1.6}, "S 3p": {"electrons_per_atom": 4.8, "centre_eV": -1.51, "lower_mark_eV": -2.7, "upper_mark_eV": -0.4}}, "shares_within_0.3_eV_of_the_valence_band_top_percent": {"S 3p": 94, "Ba 5d": 2, "Ta 5d": 1, "the rest": 2}, "shares_within_0.3_eV_of_the_conduction_band_bottom_percent": {"Ta 5d": 54, "S 3p": 21, "Ba 5d": 13, "the rest": 12}, "shares_of_the_highest_filled_state_percent": {"S 3p": 96, "Ta 5d": 1, "Ba 5d": 1, "the rest": 2}, "shares_of_the_lowest_empty_state_percent": {"Ta 5d": 59, "S 3p": 18, "Ba 5d": 11, "the rest": 12}}, "ground_state": {"method": "r²SCAN+rVV10", "program": "our DFT code", "energy_above_hull_meV_per_atom": 22, "magnetic_order": "none"}, "notes_on_the_results": {"notes": ["Part of Ta 5d lies far down, among the s bands, which pull its lower mark down to −8.5 eV, and can pull its centre too, which comes out at −2.54 eV, so neither is given as a value.", "The highest energy at which Rb 4p holds most of the states is −9.57 eV, and the next band begins 6.35 eV above that. The highest energy at which Ba 5p holds most of the states is −11.62 eV, with no empty range between that and the next filled states.", "The remaining notes are on the crystal's structure and ground state.", "The crystal lies 22 meV per atom above another structure of this formula, one from the Materials Project in space group Pnma."]}, "run_times": {"this_property": ["Our DFT code, r²SCAN+rVV10 single point with density of states, 2 runs (14 atoms, 48 k-points, 448-point k-mesh for the density of states): 19 s to 2.2 min each on 16 vCPUs.", "Of these, the runs added for the analysis of the shells (methods run: r²SCAN+rVV10) used 5.1 vCPU-minutes.", "Of these, the runs added for the analysis of the band edges (methods run: r²SCAN+rVV10) used 35 vCPU-minutes.", "A calculation may also rest on runs that weren't added for it."]}}